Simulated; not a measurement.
{"formula": "Ca4PbSn", "space_group": "P4/mmm", "property": "spin–orbit splittings at the band edges", "method": {"name": "r²SCAN with spin–orbit coupling", "program": "dft", "known_error": "In our tests on 11 semiconductors with no atom heavier than tellurium, r²SCAN's split-off energies were typically 5% under the measured ones (in Carrier and Wei, arXiv:cond-mat/0403409), while its gaps are usually too narrow, and its spin splittings have had only one test against measurement (Sakano et al., arXiv:1205.3005)."}, "notes": ["The bands, and so the gap, were made self-consistent with spin–orbit coupling, with no atom moved.", "The crystal has an inversion, which with time reversal keeps every level twofold, so no band's spins are split.", "The remaining notes are on the crystal's structure and ground state.", "The ground state's two gaps alone don't show whether spin–orbit coupling has inverted the bands.", "Without spin–orbit coupling, the gap in r²SCAN of a compound of Pb, Bi or Po can be far wider than the real one, as it is in PbTe and Bi₂Te₃.", "With spin–orbit coupling a gap in r²SCAN is usually too narrow, unless the bands are inverted, so it needn't be nearer the real one than the gap without."], "caution": "Some of these results are doubtful; see the notes after them.", "structure": {"cell": {"a": 5.35, "c": 7.566}, "sites": [["Ca", "4i", 0, 0.5, 0.2509], ["Pb", "1a", 0, 0, 0], ["Sn", "1d", 0.5, 0.5, 0.5]], "relaxed_in": "r²SCAN", "starting_structure": "a calculated one from the Alexandria database"}, "values": {"r²SCAN_gap_without_the_coupling_eV": 0.8, "r²SCAN_gap_with_the_coupling_eV": 0.54, "valence_top_at": "R", "conduction_bottom_at": "M", "valence_spin_splitting_meV": 0, "valence_spin_splitting_coefficient_α_eV_Å": 0, "conduction_spin_splitting_meV": 0, "conduction_spin_splitting_coefficient_α_eV_Å": 0}, "ground_state": {"method": "r²SCAN", "program": "dft", "energy_above_hull_meV_per_atom": 14, "magnetic_order": "none"}, "notes_on_the_results": {"notes": ["In so narrow a gap the coupling may have inverted the bands, which this calculation doesn't check.", "Without the coupling, neither edge is a threefold level that lies clear of the other bands, so no split-off energy is given."]}, "run_times": {"this_property": ["r²SCAN+SOC single point with band energies (6 atoms, 64 k-points, with a search for the band edges over many further k-points): 13 s on 16 vCPUs (Intel Xeon)."]}}